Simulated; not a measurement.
{"formula": "Fe7Co2", "space_group": "P-3m1", "property": "magnetocrystalline anisotropy and orbital moments", "method": {"name": "r²SCAN with spin–orbit coupling, in the projected form, by second variation, summed by tetrahedra", "program": "dft", "known_error": "On 20 ferromagnetic metals in our tests, given their measured structures and orders, it had the measured easy direction for 16 and the anisotropy constant within a factor of two for 10, but another order can reverse its sign. r²SCAN has no unique form for spins that can tilt. On 60 random magnets with small cells, in the DFT code but with smearing, older PAW data and coarser k-meshes, the spin–orbit part in its multicollinear form, which we trust less, differed from the projected form's by a median of 21%, and had the other sign for 6. In the projected form, second variation came within 10% of self-consistent runs for 56 of the 58 of those that had both."}, "notes": ["The anisotropy field is 2K/M, the magnetic hardness is √(K/μ₀M²), and the bound on the energy product is for a coercivity as large as that field.", "The anisotropy is for 0 K, and includes the dipolar energy. We haven't tested the orbital moments against measurements.", "An element's sites are numbered as they come in the structure.", "The remaining notes are on the crystal's structure and ground state.", "r²SCAN puts the magnetic metals Cr, Fe and Co too low in energy beside many of their compounds, so one that has been made can seem unstable, most of all where that element is among its competing phases.", "r²SCAN can give a metal moments that are too large, or that the real one lacks, and can choose the wrong order."], "structure": {"cell": {"a": 4.012, "c": 7.4}, "sites": [["Fe", "1a", 0, 0, 0], ["Fe", "2c", 0, 0, 0.3305], ["Fe", "2d", "1/3", "2/3", 0.1106], ["Fe", "2d", "1/3", "2/3", 0.4495], ["Co", "2d", "1/3", "2/3", 0.778]], "relaxed_in": "r²SCAN", "starting_structure": "a calculated one from the Open Quantum Materials Database"}, "values": {"anisotropy_constant_MJ_per_m3": 0.22, "anisotropy_energy_meV_per_magnetic_atom": 0.016, "easy_axis": "c", "direction_is_clear_of_the_k_point_error": true, "anisotropy_field_T": 0.23, "magnetic_hardness_parameter": 0.21, "bound_on_the_energy_product_kJ_per_m3": 407, "spin_magnetisation_T": 2.49, "orbital_moments_μB": {"spins along c": {"Fe1": 0.052, "Fe2": 0.051, "Fe3": 0.05, "Fe4": 0.05, "Co": 0.073}, "spins along a": {"Fe1": 0.05, "Fe2": 0.049, "Fe3": 0.05, "Fe4": 0.05, "Co": 0.072}}}, "ground_state": {"method": "r²SCAN", "program": "dft", "energy_above_hull_meV_per_atom": 11, "magnetic_order": "ferromagnetic"}, "notes_on_the_results": {"notes": ["Spin–orbit coupling is added to the collinear state by second variation. In r²SCAN the spin moments within atomic spheres are Fe1 2.57, Fe2 2.87, Fe3 2.89, Fe4 2.71, Co 1.94 μB. The magnetic atoms are taken to be those of Fe1, Fe2, Fe3, Fe4 and Co.", "The easy axis is c. Spins at right angles to it, along a, cost 0.0160 meV per magnetic atom more, so K = 0.224 MJ/m³, to within about 0.018 from the k-points and how they are summed.", "In meV per magnetic atom, the energy along a less that along c is made of +0.0179 from spin–orbit coupling in second variation with smearing, −0.0015 from removing the smearing and −0.0004 from the dipolar fields between the atoms (without a sample's shape). Half the change in each element's spin–orbit energy is Fe +0.0171, Co +0.0001. That splits what two elements cause together equally between them, and would add up to the first part if second order were exact.", "Orbital moments are means over a site's atoms, projected on orthogonalised (Löwdin) atomic orbitals, in second variation, and positive where parallel to the atom's spin.", "The dipolar part is summed over the spin density of the run without spin–orbit coupling. It leaves out each atom's field on itself, taking an atom to be all the points that lie nearest to it.", "In its projected form, r²SCAN sees the spin density only along the direction that is being tested, so a tilt of the spins away from that direction has no exchange field.", "The finest k-mesh has 3,240 points. The directions' energies are summed on it by tetrahedra, which have no smearing but converge more slowly with the k-mesh. The density, the spin and orbital moments and the elements' shares have a Gaussian smearing of 0.1 eV. The PAW data and the cutoff, of 561 eV, are the defaults of the DFT code."]}, "run_times": {"this_property": ["r²SCAN single point (9 atoms, 405 k-points, spin-polarised): 41 s on 4 vCPUs (Intel Xeon).", "NumPy and SciPy, dipolar sum over the spin density: 10 s on 4 vCPUs (Intel Xeon).", "r²SCAN single point with force-theorem magnetic anisotropy, continued from the converged state (9 atoms, 405 k-points, 3,240-point k-mesh for the non-self-consistent bands, spin-polarised): 6.5 min on 4 vCPUs (Intel Xeon).", "Together these used 29 vCPU-minutes."]}}